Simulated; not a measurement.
{"formula": "NbMnRu2", "space_group": "Fm-3m", "property": "magnetic moments under pressure", "method": {"name": "r²SCAN, from cells of slightly less and more volume with the shape and atoms relaxed, at 0 K", "program": "dft", "known_error": "In our tests of r²SCAN on three strongly magnetic metals, the net moment's fall with pressure was within 12% of the measured one in two of them, but three times too small in YFe₂, and in 29 crystals whose d ln m/d ln V was 1 or more, another meta-GGA found no magnetic order in half, and typically differed by a factor of two in the rest."}, "notes": ["The remaining notes are on the crystal's structure and ground state.", "r²SCAN can give a metal moments that are too large, or that the real one lacks, and can choose the wrong order."], "caution": "The crystal's structure or ground state is in some doubt; see the notes after the results.", "values": {"log_moment_slope_with_log_volume": 0.55, "hydrostatic_bulk_modulus_GPa": 225}, "structure": {"cell": {"a": 6.186}, "sites": [["Nb", "4a", 0, 0, 0], ["Mn", "4b", 0.5, 0.5, 0.5], ["Ru", "8c", 0.25, 0.25, 0.25]], "relaxed_in": "r²SCAN", "starting_structure": "a calculated one from the Materials Project"}, "ground_state": {"method": "r²SCAN", "program": "dft", "energy_above_hull_meV_per_atom": 0, "magnetic_order": "antiferromagnetic", "kind_of_order_is_decided_in_this_method": false}, "notes_on_the_results": {"notes": ["With 2% less and more volume (steps of 0.02 in ln V), and the shape and atoms relaxed, in the same magnetic order, the pressure changes by +4.70 and −4.29 GPa, which is a bulk modulus of 225 GPa.", "The integral of the spin density's size, which is 1.20 μB per atom, changes by −1.09% when squeezed and by +1.10% when stretched, so d ln m/d ln V is 0.55.", "The remaining notes are on the crystal's structure and ground state.", "The magnetic order is undecided, since the lowest states are too close to rank with confidence.", "In its magnetic order, a distortion strains the crystal by up to 0.5%, which is averaged out in the structure that is given."]}, "run_times": {"this_property": ["r²SCAN relaxation in a fixed cell, 5 runs (8 atoms, 864 k-points, spin-polarised): from 10 s (2 steps) to 23 s (3 steps) on 16 vCPUs, summing to 88 s."]}}